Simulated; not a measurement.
{"formula": "KZn4P3", "space_group": "R-3m", "property": "point defect", "of": {"defect": "Al on Zn's site", "site": ["Zn", "6c", 0, 0, 0.4134]}, "method": {"name": "HSE06 supercell at one k-point, with the atoms held where r²SCAN left them after a search in PBEsol, and corrected for its size", "program": "VASP 6.6.1, with our DFT code for the band gap and the permittivities, and pydefect 0.10.1 for the correction"}, "notes": ["Charges from +1 to −1 were calculated, in a supercell of 56 atoms whose images lie 10.6 Å apart. There, at one mean-value k-point, away from Γ, VASP relaxed eleven defect structures with PBEsol, and then, with r²SCAN, the best at each charge that the defect held. A relaxation stops, often at its first step in the second functional, once it is predicted to gain under 4 meV more in the first or 8 meV in the second, and that gain is counted. One that runs out of steps may have up to 50 meV left. The size correction (after Kumagai and Oba) uses a static permittivity of 18 to 29 by axis. Of two sites it is on the one that is lowest at a charge of +1, by 0.33 eV in PBEsol. Its other charges were started only there, and on another site its levels may differ.", "Only the nearest neighbours are listed, so longer bonds may be left out.", "A shallow level's depth isn't the hybrid's own, since the model takes its mass and permittivity from the study in r²SCAN."], "caution": "Some of these results are doubtful; see the notes after them.", "structure": {"cell": {"a": 4.015, "c": 34.23}, "sites": [["K", "3a", 0, 0, 0], ["Zn", "6c", 0, 0, 0.1964], ["Zn", "6c", 0, 0, 0.4134], ["P", "3b", 0, 0, 0.5], ["P", "6c", 0, 0, 0.265]], "relaxed_in": "r²SCAN", "starting_structure": "a measured one from the Crystallography Open Database"}, "values": {"host_band_gap_eV": 1.2, "stable_charges": [1, 0], "further_charges_may_be_stable": true, "transition_levels": [{"charges": "+1/0", "above_valence_band_eV": 1.2, "below_conduction_band_eV": 0.0, "kind": "shallow donor"}]}, "ground_state": {"method": "r²SCAN", "program": "our DFT code", "energy_above_hull_meV_per_atom": 0, "magnetic_order": "none"}, "notes_on_the_results": {"notes": ["VASP then ran HSE06 on two of the defect's structures and on the perfect cell, with the atoms held. Those are the states that were stable in r²SCAN or might become so, and the hybrid hasn't tested any other charge. The valence-band top is the perfect cell's highest level, moved by r²SCAN's step from its k-point to the true top, and the gap of 1.2 eV is HSE06's by our DFT code.", "As the Fermi level rises through the gap, the defect's charge goes from +1 to 0. (+1/0) is shallow: no deeper state of its electron was found, and a hydrogen-like model with a calculated band mass of 0.34 free-electron masses binds it by under 0.01 eV. No negative state was found to be stable in the gap.", "Counting from the valence-band top, the study from r²SCAN's energies, in the same gap, has (+1/0) shallow, under 0.01 eV from the conduction-band bottom by a hydrogen-like model.", "At a charge of +1, it has 4 P at 2.36 to 2.45 Å, where Zn had 3 P at 2.35 Å, and lies 0.3 Å off the site.", "In HSE06 some of the charge is in a band at a charge of 0, so that state is left out.", "At a charge of −1 the extra electrons spread widely from each of the search's usual starting structures that settled in PBEsol, whose conduction band lies too low. So four distorted starting structures were relaxed again at a k-point where that band lies 0.28 eV higher. None gave a settled structure with those electrons localised in the gap. A DX centre isn't ruled out.", "These further numbers aren't settled. A state at a charge of 0 isn't counted, since some of the charge is in a band. If it is counted, then by HSE06's own states, at +1 and 0, (+1/0) lies 0.17 eV below the conduction-band bottom. The energy of so spread an electron depends on the cell. At its one k-point, the perfect crystal's lowest empty level lies 0.12 eV above the conduction-band bottom, and the electron gains up to 0.12 eV by exchange with itself.", "The remaining notes are on the crystal's structure and ground state.", "Learned potentials relaxed some other structures of this formula and put them higher, and DFT didn't calculate them, so one may still be lower.", "At its size, the gap in r²SCAN is typically 20 to 40% too narrow, by our tests, and can be under half the real one."], "on_the_method": {"known_error": "Twenty donors' levels were 0.13 eV from measured ones on average, but the eight deeper than 0.1 eV were 0.3 off and the worst 1.2."}}, "run_times": {"this_property": ["Our DFT code, r²SCAN single point (8 atoms, 100 k-points): 7 s on 4 vCPUs (Intel Xeon).", "Our DFT code, HSE06 single point with band energies (8 atoms, 98 k-points, bands at 1 k-point): 18 s on 16 vCPUs (AMD EPYC).", "Our DFT code, r²SCAN single point with band energies (8 atoms, 98 k-points, bands at 4 k-points): 7 s on 4 vCPUs (Intel Xeon).", "Our DFT code, r²SCAN DFPT Γ-point phonons, permittivity and Born charges with their ground state (8 atoms, 169 k-points, 512-point k-mesh for the density and further k-points of its own for the field's response): 2.1 min on 16 vCPUs (Intel Xeon).", "pydefect, finite-size charge corrections, 11 runs: 2 to 3 s each on 4 vCPUs, summing to 27 s.", "Its runs, timed or not, include those on the perfect crystal, and the semilocal search for the defect's structures."]}}